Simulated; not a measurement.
{"formula": "Be2GeSiP4", "space_group": "I-4", "property": "pair of antisites", "of": {"defect": "Ge and Si on each other's sites", "charge": 0}, "method": {"name": "r²SCAN supercell, relaxed in a fixed cell", "program": "dft", "known_error": "It wasn't checked against measurement; in our tests larger cells changed it by up to 0.52 eV, and may change it by more where the two atoms aren't neighbours or leave their sites."}, "notes": ["Two nearby atoms of unlike elements, from among Be, Ge and Si, were exchanged in a supercell of 64 atoms that repeats every 10.3 Å, and all atoms were relaxed in the fixed cell.", "Only the neutral defect was calculated, though in a crystal with a gap a charged one may cost less.", "An element's sites are numbered in the order in which the structure lists them."], "values": {"energy_to_exchange_two_nearby_atoms_eV": 0.01}, "structure": {"cell": {"a": 5.152, "c": 10.293}, "sites": [["Be", "2a", 0, 0, 0], ["Be", "2c", 0, 0.5, 0.25], ["Ge", "2b", 0, 0, 0.5], ["Si", "2d", 0, 0.5, 0.75], ["P", "8g", 0.2306, 0.2437, 0.1274]], "relaxed_in": "r²SCAN", "starting_structure": "a calculated one from the Open Quantum Materials Database"}, "ground_state": {"method": "r²SCAN", "program": "dft", "energy_above_hull_meV_per_atom": 0, "magnetic_order": "none"}, "notes_on_the_results": {"notes": ["The cheapest pair is Ge–Si (3.64 Å), whose exchange takes 0.01 eV.", "The mean distance to the atoms that were nearest to each site goes from 2.32 to 2.26 Å with Si on Ge's site (4 P) and from 2.26 to 2.32 Å with Ge on Si's site (4 P).", "The crystal's gap in r²SCAN is 1.09 eV, and the swap leaves no level deep in it, and no free electrons or holes.", "A learned potential (PET-OMat) gave DFT its first guesses, and found no other low minimum by pushing the atoms around this pair, leaving aside any in which it goes back. Also relaxed: Be1–Ge (3.64 Å), 1.01 eV higher; Be2–Ge (3.64 Å), 1.02 eV higher; Be1–Si (3.64 Å), 1.06 eV higher; Be2–Si (3.64 Å), 1.07 eV higher.", "The remaining notes are on the crystal's structure and ground state.", "At its size, the gap in r²SCAN is typically 20 to 40% too narrow, by our tests, and can be under half the real one."]}, "run_times": {"this_property": ["The learned potential PET-OMat, relaxations of a supercell with an antisite pair (64 atoms, 5 defect positions): 18 s on 16 vCPUs (Intel Xeon).", "r²SCAN relaxation in a fixed cell, 6 runs (64 atoms, 9 k-points, 4 steps): 21 to 30 s each on 16 vCPUs (AMD EPYC), summing to 2.6 min.", "r²SCAN single point, 11 runs (64 atoms): from 25 s (16 k-points) to 48 s (9 k-points, spin-polarised) on 16 vCPUs (AMD EPYC), summing to 6.6 min.", "r²SCAN single point, 2 runs (8 atoms): 7 s (72 k-points) and 8 s (128 k-points) on 4 vCPUs (AMD EPYC).", "Together these used 2.6 vCPU-hours.", "Its runs, timed or not, include those on the perfect crystal."]}}